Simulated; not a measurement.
{"formula": "Mg2Cr3TiS8", "space_group": "R-3m", "property": "band gap", "method": {"name": "HSE06, without phonons or spin–orbit coupling", "program": "dft", "known_error": "In our tests on 44 magnetic insulators of 3d metals, HSE06 missed the measured gap, mostly an edge of absorption, by 0.7 eV on average, and was usually too wide."}, "notes": ["The least direct gap is taken within one spin.", "HSE06's band edges were sought on its k-mesh, at points where the ground state's bands lie at or near their edges, and where its own levels pointed to a narrower gap. So a place that symmetry doesn't fix is usually taken from those bands, and is only rough.", "HSE06 can open a false gap in a magnetic chalcogenide, pnictide or intermetallic compound of V, Cr, Fe, Co or Ni that is really a metal, or make a real gap far too wide: in one of our tests three times the measured one.", "Coordinates of k are in the reciprocal axes of the conventional cell.", "The remaining notes are on the crystal's structure and ground state.", "r²SCAN can choose the wrong magnetic order, or give one to a crystal that really has none."], "values": {"band_gap_eV": 1.59, "gap_type": "indirect, but nearly direct", "valence_top_at": "near k = (0.24, 0.22, 1.46)", "conduction_bottom_at": "zone-boundary point k = (0, 0.5, 1)", "least_direct_gap_eV": 1.61, "least_direct_gap_at": "zone-boundary point k = (0, 0.5, 1)"}, "structure": {"cell": {"a": 7.256, "c": 17.653}, "sites": [["Mg", "6c", 0, 0, 0.3759], ["Cr", "9d", 0.5, 0, 0.5], ["Ti", "3a", 0, 0, 0], ["S", "6c", 0, 0, 0.2376], ["S", "18h", 0.1523, 0.8477, 0.0893]], "relaxed_in": "r²SCAN", "starting_structure": "a calculated one from the Materials Project"}, "ground_state": {"method": "r²SCAN", "program": "dft", "energy_above_hull_meV_per_atom": 27, "band_gap_eV": 0.36, "magnetic_order": "ferromagnetic"}, "notes_on_the_results": {"notes": ["Both edges belong to the majority spin."]}, "run_times": {"this_property": ["HSE06 single point with band energies (14 atoms, 3×3×3 k-mesh, bands at 7 k-points, spin-polarised): 60 s on 16 vCPUs (Intel Xeon)."]}}